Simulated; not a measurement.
{"formula": "YAl3", "space_group": "P6_3/mmc", "property": "relaxed structure and ground state", "method": {"name": "vdW-DF2", "program": "VASP 6.6.1", "in_general": "The crystal is relaxed with density functional theory in VASP, a plane-wave PAW code, using vdW-DF2, a nonlocal van der Waals functional, with spin. DFT starts from a learned potential's guess (PET-MAD or PET-OMat) where that lies near the starting structure, and from the starting structure too where the guess goes far. A few collinear magnetic orders are tried wherever a moment survives, and the relaxation keeps the starting symmetry unless such an order lowers it. All this is at 0 K, for perfectly ordered crystals, without zero-point energy, spin–orbit coupling or a Hubbard U. VASP gives the energies, forces and stresses, and our own optimiser moves the atoms and the cell, with the stress corrected for the finite cutoff."}, "values": {"volume_Å3_per_atom": 20.6, "density_g_per_cm3": 3.42, "formation_energy_eV_per_atom": -0.458, "band_gap_eV": 0.0, "magnetic_order": "none"}, "structure": {"cell": {"a": 6.438, "c": 4.591}, "sites": [["Y", "2c", "1/3", "2/3", 0.25], ["Al", "6h", 0.8556, 0.7112, 0.25]], "relaxed_in": "vdW-DF2", "starting_structure": "a calculated one from the Materials Project", "before_relaxation": {"space_group": "P6_3/mmc", "cell": {"a": 6.266, "c": 4.595}, "sites": [["Y", "2c", "1/3", "2/3", 0.25], ["Al", "6h", 0.8548, 0.7096, 0.25]]}}, "notes_on_the_results": {"notes": ["Relaxed YAl₃: space group P6_3/mmc, 8 atoms in the primitive cell, 20.60 Å³ per atom, 3.42 g/cm³", "Neighbours: Y has 12 Al (6 at 3.12 and 6 at 3.23 Å) [distorted anticuboctahedron]. Al has 6 Al (2 at 2.79 and 4 at 2.80 Å) and 4 Y (2 at 3.12 and 2 at 3.23 Å).", "Formation energy: −0.458 eV per atom, from hcp Y (space group P6_3/mmc) and fcc Al (space group Fm-3m).", "Magnetism: no moments survive from a start with parallel spins.", "Band gap (vdW-DF2): none, so it is a metal. The density of states at the Fermi level, averaged over about 0.1 eV, is 0.33 per eV per atom."]}, "run_times": {"this_calculation": ["VASP, vdW-DF2 single point, 2 runs (8 atoms): 60 s (36 k-points, spin-polarised, light settings) and 94 s (324 k-points) on 16 vCPUs.", "The learned potential PET-OMat, finite-difference Hessian to precondition DFT's relaxation, 2 runs (8 atoms): 9 to 10 s each on 4 vCPUs (AMD EPYC).", "VASP, vdW-DF2 relaxation, 2 runs (8 atoms): 5.3 min (175 k-points, 5 steps) and 7.7 min (324 k-points, 4 steps) on 16 vCPUs (Intel Xeon).", "VASP, vdW-DF2 single point with band energies (8 atoms, 324 k-points, bands at 78 k-points): 2.0 min on 16 vCPUs (AMD EPYC).", "Together these used 4.7 vCPU-hours."]}}